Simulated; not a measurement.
{"formula": "Ca2CuO2Br2", "space_group": "I4/mmm", "property": "lattice thermal conductivity", "of": {"temperature_K": 600}, "method": {"name": "the phonons' Boltzmann equation with three-phonon, four-phonon and isotope scattering but none by spins, and wave-like tunnelling between branches, on forces from r²SCAN+rVV10", "program": "The DFT code, phono3py 4.13 and FourPhonon 1.3, with our own scripts for the force constants", "known_error": "In our tests near 300 K, some in PBEsol, crystals that were too anharmonic for this method or had imaginary modes came out at 0.3 to 4 times the measured value."}, "notes": ["Wavevectors q are in the reciprocal axes of the conventional cell.", "The remaining notes are on the crystal's structure and ground state.", "Without a U, the gap in r²SCAN+rVV10 of a compound with moments on an open d shell can be several times too narrow.", "r²SCAN+rVV10 can choose the wrong magnetic order, or give one to a crystal that really has none."], "caution": "Some of these results are doubtful; see the notes after them.", "values": {"conductivity_W_per_m_K": null}, "structure": {"cell": {"a": 3.844, "c": 17.205}, "sites": [["Ca", "4e", 0, 0, 0.4102], ["Cu", "2a", 0, 0, 0], ["O", "4c", 0, 0.5, 0], ["Br", "4e", 0, 0, 0.1715]], "relaxed_in": "r²SCAN+rVV10", "starting_structure": "a measured one from the Crystallography Open Database"}, "ground_state": {"method": "r²SCAN+rVV10", "program": "dft", "energy_above_hull_meV_per_atom": 0, "magnetic_order": "antiferromagnetic"}, "notes_on_the_results": {"notes": ["The conductivity isn't settled, since at 600 K the calculated widths of its phonons are on average 10.5% of their frequencies, and we trust this perturbation theory only up to 8%. The fitted force constants give no imaginary phonon.", "The solution itself came to 1.65 W/(m K), as a mean over directions. That and the figures below may be far off, and count as no values. In our tests, crystals that were too anharmonic mostly came out at 0.4 to 0.9 times their measured conductivities, but CuI at 4 times. The force constants were fitted to the forces in 50 randomly displaced supercells, with Born charges found by perturbation theory with PBEsol+U, on the crystal as relaxed in that, with a U of 7 eV on Cu.", "By direction, the solution came to 2.27 W/(m K) in the plane of a and b, and 0.43 along c. The lowest isn't settled, since much of it is tunnelling between modes, which this method overestimates across weakly bound layers or chains.", "The forces are those of the antiferromagnetic state that was calculated, at 0 K. Its spins then have less symmetry than the crystal, so the fit averages the force constants over their domains, and misses the harmonic forces by 0.9%. Heat that the spins carry is left out, and so is their scattering of phonons. That scattering would lower the lattice's part, above all where the spins are disordered. In our test at 300 K, MnF₂, MnO and MnTe, and NiO and Fe₂O₃ with a U, came out at 0.7 to 1.4 times their measured conductivities, but Cr₂O₃ at 3.4 times.", "The heat capacity is 2.21 MJ/(m³ K). In displacements as large as classical thermal motion's, the cubic forces are 24% of the harmonic ones. The strongest bonds set that figure, which says little of a loosely held atom. Over all the modes, most of which carry little heat, the phonons' widths are on average 10.5% of their frequencies. Four-phonon collisions make 15% of the scattering of those that carry the heat.", "Half of the heat is carried by phonons below 68 cm⁻¹, and nine tenths below 306, in a spectrum that reaches 657. Half is carried by free paths of over 3.8 nm, in modes that hold 2.7% of the heat capacity. Half is carried by phonons that are faster than 2.7 km/s, and half by those that live longer than 1.5 ps. These medians follow whichever modes still carry the heat, so more scattering can raise them.", "By frequency, in steps of 100 cm⁻¹ from zero, the shares of the heat are 63, 18, 8, 4, 1 and 5%, with 1% above 600. By branch, counted from the lowest at each wavevector, the first 6 carry 19, 19, 21, 4, 4 and 1%, and the other 15 together 33%.", "These are the 8 modes with the largest shares of the heat on this mesh of 1,734 wavevectors, each with its number of equivalent wavevectors, its frequency, speed and lifetime, and their joint share: branch 3 at q = (1/17, 0, 0), ×4, 31 cm⁻¹, 5.8 km/s, 13 ps, 4.0%; branch 2 at q = (1/17, 0, 0), ×4, 19 cm⁻¹, 3.6 km/s, 33 ps, 3.8%; branch 3 at q = (1/17, 0, 1/3), ×8, 35 cm⁻¹, 5.3 km/s, 6.8 ps, 3.5%; branch 2 at q = (1/17, 0, 1/3), ×8, 23 cm⁻¹, 3.2 km/s, 11 ps, 2.1%; branch 3 at q = (1/17, 1/17, 1/3), ×8, 46 cm⁻¹, 4.9 km/s, 4.2 ps, 1.6%; branch 2 at q = (1/17, 1/17, 0), ×4, 25 cm⁻¹, 3.4 km/s, 12 ps, 1.2%; branch 2 at q = (1/17, 1/17, 1/3), ×8, 29 cm⁻¹, 3.2 km/s, 7.2 ps, 1.1%; branch 1 at q = (1/17, 0, 0), ×4, 11 cm⁻¹, 2.3 km/s, 24 ps, 1.1%. The modes nearest Γ also stand for the longer waves that the mesh misses, so their shares, and those of the lowest frequencies, depend on the mesh. The four-phonon rates are sampled at random, so the lifetime and share of a mode that is scattered mostly that way can be far off.", "It would be 18% higher without four-phonon scattering, the same with one isotope of each element, and 3% lower by relaxation times, which treat every collision as resisting the flow. Tunnelling between modes gives 16% of it, or 0.26 W/(m K), which is left out of the shares of the heat above. Our own correction for the longest sound waves, which phono3py's mesh samples poorly, gives 7% of the conductivity. In grains of 100 nm, whose walls scatter every phonon, it is 1.49 W/(m K), or 90% as much. That includes 0.26 W/(m K) of tunnelling, which was calculated again with the walls' scattering added to the modes' widths. Of the heat in those grains, tunnelling aside, half is carried below 80 cm⁻¹ and nine tenths below 321, and the lowest three branches carry 53%. Tunnelling isn't calculated again for the mean values without four-phonon scattering and with one isotope of each element, but is held at 0.26 W/(m K).", "By the fitted force constants, the lowest optical mode at Γ is 75 cm⁻¹, moving the atoms mostly perpendicular to c, with 89% of its kinetic energy on Br and 11% on Ca; and the lowest mode of the waves that double the cell, at the zone-boundary point q = (0, 0, 1), is 31 cm⁻¹, moving the atoms mostly along c, with 40% of its kinetic energy on Br, 27% on Ca, 21% on Cu and 11% on O. Under 40 cm⁻¹ the fit can be off by tens of cm⁻¹, and can hide a weak instability. A mode can be low because its atoms are heavy, so these shares needn't show which atom is held most loosely.", "At 600 K its phonons are strongly damped. Heat then also shifts their frequencies, which is left out, and can change the value by a third or more.", "A separate calculation of its harmonic spectrum, by frozen waves, found no imaginary mode at its own wavevectors."]}, "run_times": {"this_property": ["Drawing of randomly displaced supercells: 1 s on 4 vCPUs (AMD EPYC).", "r²SCAN+rVV10 single point, 4 runs (spin-polarised): from 22 s (42 atoms, 12 k-points) to 37 s (70 atoms, 2×2×2 k-mesh) on 16 vCPUs (AMD EPYC), summing to 2.0 min.", "r²SCAN+rVV10 single point, 50 runs (spin-polarised): from 18 s (56 atoms, 6 k-points) to 76 s (70 atoms, 12 k-points) on 16 vCPUs, summing to 24 min.", "PBEsol+U single point, 4 runs (14 atoms, spin-polarised): from 9 s to 14 s (both of those: 36 k-points) on 4 vCPUs (AMD EPYC), summing to 44 s.", "PBEsol+U search for the lowest filling of the orbitals, 2 runs (14 atoms, 15 k-points, spin-polarised, light settings): 6 to 9 s each on 4 vCPUs (AMD EPYC).", "PBEsol+U relaxation (14 atoms, 36 k-points, spin-polarised, 7 steps): 29 s on 4 vCPUs (AMD EPYC).", "PBEsol+U relaxation (14 atoms, 200 k-points, spin-polarised, 2 steps): 12 s on 16 vCPUs (AMD EPYC).", "PBEsol+U single point with band energies, 3 runs (14 atoms, 200 k-points, spin-polarised): from 12 s (bands at 17 k-points) to 14 s (bands at 50 k-points) on 16 vCPUs (AMD EPYC), summing to 40 s.", "PBEsol+U DFPT permittivity and Born charges with their ground state (14 atoms, 75 k-points, 768-point k-mesh for the field's response in a reduced basis, spin-polarised): 6.2 min on 16 vCPUs (AMD EPYC).", "phono3py and FourPhonon, phonon Boltzmann transport with three-phonon scattering and randomly sampled four-phonon processes, after a fit of force constants to given forces (7 atoms, 1,734 three-phonon q-points): 2.4 min on 16 vCPUs (Intel Xeon).", "Together these used 9.4 vCPU-hours."]}}